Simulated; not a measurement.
{"formula": "VCrAl", "space_group": "C2/m", "property": "Bader charges", "method": {"name": "r²SCAN, with Bader's analysis of the density", "program": "our DFT code", "known_error": "In our tests on over 100 crystals, our DFT code's and VASP's mean charges of an element differed by 0.01 e in the median, and by about 0.3 e at most, in perchlorates, where our DFT code's match a calculation with all the electrons."}, "notes": ["A Bader charge is not an oxidation state: in a salt it's usually smaller, and in an alloy it also counts how the atoms share the space.", "Our own script averages the atoms' charges, and gives any maximum of the density on a bond between two like atoms of a non-metal or metalloid to those atoms.", "The remaining notes are on the crystal's structure and ground state.", "r²SCAN puts the magnetic metals Cr, Fe and Co too low in energy beside many of their compounds, so one that has been made can seem unstable, most of all where that element is among its competing phases.", "r²SCAN can choose the wrong magnetic order, or give one to a crystal that really has none."], "caution": "The crystal's structure or ground state is in some doubt; see the notes after the results.", "values": {"mean_charges_e": {"V": 0.33, "Cr": -0.39, "Al": 0.06}, "mean_basin_volumes_Å3": {"V": 12.8, "Cr": 15.3, "Al": 14.3}}, "structure": {"cell": {"a": 9.739, "b": 3.14, "c": 5.823, "beta": 107.98}, "sites": [["V", "4i", 0.1625, 0, 0.0731], ["Cr", "4i", 0.4927, 0, 0.7555], ["Al", "4i", 0.1628, 0, 0.592]], "relaxed_in": "r²SCAN", "starting_structure": "a calculated one from the Alexandria database"}, "ground_state": {"method": "r²SCAN", "program": "our DFT code", "energy_above_hull_meV_per_atom": 48, "magnetic_order": "antiferromagnetic"}, "notes_on_the_results": {"notes": ["The remaining notes are on the crystal's structure and ground state.", "Another structure of this formula, one from OQMD in space group I4mm, lies 24 meV per atom below the crystal.", "Calculated moments can open a gap as narrow as this crystal's in one that is really a metal, as r²SCAN's do in TaSe₂, though a real gap may also be wider."]}, "run_times": {"this_property": ["Our DFT code, r²SCAN single point with Bader charges (12 atoms, 240 k-points, spin-polarised): 37 s on 16 vCPUs (Intel Xeon)."]}}